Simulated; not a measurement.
{"formula": "AgInS2", "space_group": "I-42d", "property": "vacancy", "of": {"defect": "In vacancy", "charge": 0}, "method": {"name": "r²SCAN supercell, relaxed in a fixed cell", "program": "dft", "known_error": "In 25 pure metals the vacancy's energy was 0.3 eV from the measured one on average and up to 1.1 eV off, and five vacancies other than O's in compounds with a gap were 0.2 to 1.1 eV too low; no alloy or metallic compound was checked, and of magnetic compounds only two oxides, whose O vacancies were 0.3 and 0.9 eV too high."}, "notes": ["It is in a supercell of 64 atoms that repeats every 11.8 Å.", "In the compound the chemical potential of In is at most its element's, and wherever it is lower, the vacancy costs less by as much.", "Only the neutral defect was calculated, though in a crystal with a gap a charged one may cost less.", "The remaining notes are on the crystal's structure and ground state.", "r²SCAN puts Cu's and Ag's filled d levels too high, so such a compound's gap is typically 0.6 to 1.1 eV too narrow, and can close."], "values": {"formation_energy_with_its_atom_put_in_its_element_eV": 4.6, "the_same_with_no_atom_moved_eV": 5.37, "element_as": "tetragonal In (space group I4/mmm)", "change_of_net_moment_muB": 1.0}, "structure": {"cell": {"a": 5.897, "c": 11.328}, "sites": [["Ag", "4a", 0, 0, 0], ["In", "4b", 0, 0, 0.5], ["S", "8d", 0.2618, 0.25, 0.125]], "relaxed_in": "r²SCAN", "starting_structure": "a measured one from the Crystallography Open Database"}, "ground_state": {"method": "r²SCAN", "program": "dft", "energy_above_hull_meV_per_atom": 0, "magnetic_order": "none"}, "notes_on_the_results": {"notes": ["Relaxing moves the nearest atoms: 4 S by 0.23 to 0.64 Å inwards. The distances that shorten by 0.4 Å or more, to under 3.6 Å, are 1 S–S from 4.07 to 2.11 Å and 4 S–S from 4.04 to 3.53 Å.", "The crystal's gap in r²SCAN is 0.82 eV, and the vacancy leaves 1.0 empty states about 0.1 eV above the valence band.", "A learned potential (PET-OMat) gave DFT its first guess. It also pushed the atoms around this vacancy to look for other minima, and the lowest that it reached in that way led DFT to the form that counts. Such a search can miss a still lower one. Two further starting structures for DFT had a new bond between two of the vacancy's anions. Those gave no clearly lower form. Also relaxed: the same site from its first guess, 0.37 eV higher (its largest move is Ag's 0.18 Å); the same site from a starting structure with bonded anions, 0.65 eV higher (its largest move is S's 1.22 Å and its shortest new contact is S–S at 2.03 Å)."]}, "run_times": {"this_property": ["The learned potential PET-OMat, relaxations of a supercell with a vacancy (63 atoms, 1 defect position): 30 s on 16 vCPUs (Intel Xeon).", "r²SCAN relaxation in a fixed cell, 9 runs (9 k-points): from 51 s (63 atoms, 5 steps) to 3.3 min (63 atoms, spin-polarised, 6 steps) on 16 vCPUs, summing to 16 min.", "r²SCAN single point, 12 runs (63 atoms, spin-polarised): from 49 s (9 k-points) to 2.8 min (32 k-points) on 16 vCPUs (AMD EPYC), summing to 17 min.", "r²SCAN single point (8 atoms, 72 k-points): 5 s on 4 vCPUs (AMD EPYC).", "Together these used 8.9 vCPU-hours.", "Its runs, timed or not, include those on the perfect crystal, but not any shared ones behind its element's energy."]}}